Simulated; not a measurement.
{"formula": "LaY4Al2", "space_group": "R-3m", "property": "orbital make-up of the electronic states", "method": {"name": "r²SCAN, with Löwdin's projections of the states", "program": "our DFT code", "known_error": "In our tests on 61 crystals, our DFT code and VASP agreed within 0.05 eV on a centre and 1 point on a share nine times in ten, but another choice of orbitals often changes a share by 10 to 60% of itself, and typically moves a centre by 0.1 eV, or by 0.3 for an early metal's d and 0.7 for a metal's p."}, "notes": ["Our DFT code projects the states on free atoms' orbitals, made orthogonal by Löwdin's method, and our own script averages over energy, so counts and shares are approximate.", "A shell's centre is the mean energy of the middle 80% of its filled states, over all its element's atoms, and its marks are the means around their 10% and 90% points. Its count includes its share of the bonds, so a formally empty shell has one too.", "Energies are from the Fermi level, and states are counted down to −12 eV, or −17 for La 5d, Y 4d and Al 3p. A shell may have gaps between its marks, so its centre is a mean and needn't be a level. Weight in a distant band can pull a mark far out, and the centre too.", "Densities of states are of both spins, and are converged to about 5%, except beside narrow peaks and in dips. Those at the Fermi level are averaged over about 0.1 eV, so beside a steep edge they take in its tail.", "The rest of the states lies in shells that aren't named, such as most elements' outer s, or in no orbital, as between the atoms. Most metals' empty p shells aren't projected on, so their neighbours' counts and shares take in part of that weight.", "The d shells of La and Y are wide enough to take in part of the neighbours' states, so their weight in the filled states and at the Fermi level can be too high.", "The f shell of La is empty in the free atom, so its count is mixed in from other states, and its weight in the filled states and at the Fermi level depends much on the projection."], "structure": {"cell": {"a": 5.396, "c": 23.697}, "sites": [["La", "3a", 0, 0, 0], ["Y", "6c", 0, 0, 0.1545], ["Y", "6c", 0, 0, 0.4182], ["Al", "6c", 0, 0, 0.2804]], "relaxed_in": "r²SCAN", "starting_structure": "a calculated one from the Alexandria database"}, "values": {"filled_shells": {"La 5d": {"electrons_per_atom": 2.3, "centre_eV": -1.61, "lower_mark_eV": -4.4, "upper_mark_eV": -0.3}, "La 4f": {"electrons_per_atom": 0.1, "centre_eV": -0.92, "lower_mark_eV": -2.5, "upper_mark_eV": -0.2}, "Y 4d": {"electrons_per_atom": 2.0, "centre_eV": -1.19, "lower_mark_eV": -3.2, "upper_mark_eV": -0.3}, "Al 3p": {"electrons_per_atom": 2.3, "centre_eV": -1.6, "lower_mark_eV": -3.1, "upper_mark_eV": -0.5}}, "states_at_the_fermi_level_per_eV_per_atom": 0.77, "mean_states_per_eV_per_atom_in_ranges_from_the_fermi_level": {"−1.5 to 0 eV": 0.93, "−0.3 to 0 eV": 0.66, "0 to 0.3 eV": 1.01, "0 to 1.5 eV": 1.12}, "shares_at_the_fermi_level_percent": {"Y 4d": 62, "La 5d": 19, "Al 3p": 10, "La 4f": 1, "the rest": 7}, "states_at_the_fermi_level_per_eV_per_atom_of_its_element": {"La 5d": 1.02, "La 4f": 0.069, "Y 4d": 0.84, "Al 3p": 0.28}}, "ground_state": {"method": "r²SCAN", "program": "our DFT code", "energy_above_hull_meV_per_atom": 64, "magnetic_order": "none"}, "notes_on_the_results": {"notes": ["Within 1.5 eV of the Fermi level the density of states, per eV and atom and averaged over about 0.1 eV, is highest (1.76) at the upper end of that range. Within 1.5 eV of the Fermi level it is lowest (0.45) at +0.45 eV."]}, "run_times": {"this_property": ["Our DFT code, r²SCAN single point with density of states (7 atoms, 8×8×8 k-mesh, 14×14×14 k-mesh for the density of states): 16 s on 16 vCPUs (AMD EPYC)."]}}